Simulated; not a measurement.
{"formula": "BaLaBS4", "space_group": "P2_1/m", "property": "electric field gradients and quadrupole couplings", "method": {"name": "r²SCAN", "program": "dft", "known_error": "In our tests on 74 crystals, 83 quadrupole couplings of various elements lay typically 10% from the measured ones, and within 25% four times in five, though small ones can be far off."}, "notes": ["The gradients are for atoms at rest. Vzz is the tensor's principal value of largest size. A coupling is the size of eQVzz/h, for the isotope's tabulated quadrupole moment Q (Stone, IAEA, INDC(NDS)-0833, 2021). A site's number counts its element's sites in the structure's order.", "The remaining notes are on the crystal's structure and ground state.", "The gap in r²SCAN is typically 20 to 30% too narrow, by our tests."], "caution": "Some of these results are doubtful; see the notes after them.", "structure": {"cell": {"a": 6.136, "b": 6.484, "c": 8.634, "beta": 108.96}, "sites": [["Ba", "2e", 0.2011, 0.25, 0.4206], ["La", "2e", 0.281, 0.25, 0.9552], ["B", "2e", 0.6961, 0.25, 0.7986], ["S", "2e", 0.8564, 0.25, 0.0383], ["S", "2e", 0.8943, 0.25, 0.6622], ["S", "4f", 0.4991, 0.509, 0.2482]], "relaxed_in": "r²SCAN", "starting_structure": "a calculated one from the Alexandria database"}, "values": {"sites": {"Ba": {"Vzz_1e21_V_per_m2": 6.83, "asymmetry": 0.16, "isotope": "137Ba", "quadrupole_coupling_size_MHz": 39.0, "highest_NQR_line_MHz": 19.6}, "La": {"Vzz_1e21_V_per_m2": -9.7, "asymmetry": 0.58, "isotope": "139La", "quadrupole_coupling_size_MHz": 48.3, "highest_NQR_line_MHz": 9.99}, "B": {"Vzz_1e21_V_per_m2": -0.3, "asymmetry": 0.89, "Vzz_axis": "along b", "isotope": "11B", "quadrupole_coupling_size_MHz": 0.294, "highest_NQR_line_MHz": 0.165}, "S1": {"Vzz_1e21_V_per_m2": 8.6, "asymmetry": 0.06, "isotope": "33S", "quadrupole_coupling_size_MHz": 14.4, "highest_NQR_line_MHz": 7.22}, "S2": {"Vzz_1e21_V_per_m2": 10.1, "asymmetry": 0.07, "isotope": "33S", "quadrupole_coupling_size_MHz": 16.9, "highest_NQR_line_MHz": 8.45}, "S3": {"Vzz_1e21_V_per_m2": 8.26, "asymmetry": 0.07, "isotope": "33S", "quadrupole_coupling_size_MHz": 13.9, "highest_NQR_line_MHz": 6.94}}}, "ground_state": {"method": "r²SCAN", "program": "dft", "energy_above_hull_meV_per_atom": 0, "magnetic_order": "none"}, "notes_on_the_results": {"notes": ["By Löwdin's projections, B's p orbital along the axis of Vzz holds 0.78 electrons, and the two across it 0.77 each on average. These counts move charge from anions to cations, so they compare only between sites with like neighbours, and to about 0.03 electron. In our tests an imbalance of under 0.2 electron followed the gradient poorly.", "Where the asymmetry is near 1, Vzz's sign and axis say little."]}, "run_times": {"this_property": ["r²SCAN single point with electric field gradients (14 atoms, 120 k-points): 29 s on 4 vCPUs (AMD EPYC).", "r²SCAN single point (14 atoms, 120 k-points): 27 s on 4 vCPUs (AMD EPYC).", "Together these used 3.7 vCPU-minutes."]}}